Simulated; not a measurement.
{"formula": "Cs2AgI", "space_group": "Cmcm", "property": "electric field gradients and quadrupole couplings", "method": {"name": "r²SCAN+rVV10", "program": "dft", "known_error": "In our tests on 74 crystals, 83 quadrupole couplings of various elements lay typically 10% from the measured ones, and within 25% four times in five, though small ones can be far off."}, "notes": ["The gradients are for atoms at rest. Vzz is the tensor's principal value of largest size. A coupling is the size of eQVzz/h, for the isotope's tabulated quadrupole moment Q (Stone, IAEA, INDC(NDS)-0833, 2021). A site's number counts its element's sites in the structure's order.", "Spin–orbit coupling is left out, which can move the gradients at and beside I. In our tests it moved some heavy elements' by next to nothing, and Bi's in Bi₂Se₃ by over half.", "The remaining notes are on the crystal's structure and ground state.", "r²SCAN+rVV10 puts Cu's and Ag's filled d levels too high, so such a compound's gap is typically 0.6 to 1.1 eV too narrow, and can close."], "caution": "Some of these results are doubtful; see the notes after them.", "structure": {"cell": {"a": 5.436, "b": 28.615, "c": 5.156}, "sites": [["Cs", "4c", 0, 0.0604, 0.25], ["Cs", "4c", 0, 0.3247, 0.25], ["Ag", "4c", 0, 0.4774, 0.25], ["I", "4c", 0, 0.1913, 0.25]], "relaxed_in": "r²SCAN+rVV10", "starting_structure": "a calculated one from the Alexandria database"}, "values": {"sites": {"Cs1": {"Vzz_1e21_V_per_m2": -4.46, "asymmetry": 0.68, "isotope": "133Cs", "quadrupole_coupling_size_MHz": 0.37, "highest_NQR_line_MHz": 0.075}, "Cs2": {"Vzz_1e21_V_per_m2": 2.15, "asymmetry": 0.92, "isotope": "133Cs", "quadrupole_coupling_size_MHz": 0.178, "highest_NQR_line_MHz": 0.035}, "Ag": {"Vzz_1e21_V_per_m2": 8.63, "asymmetry": 0.72}, "I": {"Vzz_1e21_V_per_m2": -0.86, "asymmetry": 0.53, "Vzz_axis": "along c", "isotope": "127I", "quadrupole_coupling_size_MHz": 14.3, "highest_NQR_line_MHz": 4.08}}}, "ground_state": {"method": "r²SCAN+rVV10", "program": "dft", "energy_above_hull_meV_per_atom": 91, "magnetic_order": "none"}, "notes_on_the_results": {"notes": ["By Löwdin's projections, I's p orbital along the axis of Vzz holds 1.79 electrons, and the two across it 1.78 each on average. These counts move charge from anions to cations, so they compare only between sites with like neighbours, and to about 0.03 electron. In our tests an imbalance of under 0.2 electron followed the gradient poorly.", "At Cs1, Cs2 and Ag, a coarser mesh of k-points may change the gradient by up to a quarter, or by 0.04 × 10²¹ V/m² where it is small.", "Where the asymmetry is near 1, Vzz's sign and axis say little."]}, "run_times": {"this_property": ["r²SCAN+rVV10 single point with electric field gradients, 2 runs (8 atoms): 28 s (528 k-points) and 38 s (990 k-points) on 16 vCPUs (Intel Xeon).", "r²SCAN+rVV10 single point (8 atoms, 270 k-points): 21 s on 16 vCPUs (Intel Xeon).", "Together these used 23 vCPU-minutes."]}}